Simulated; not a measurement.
{"film": "amorphous Ga–Zn oxide (Ga:Zn = 2:1)", "defect": "one added F", "series": "Added F atoms in amorphous Ga–Zn oxide (Ga:Zn = 2:1), from site to site", "method": "Plane-wave PAW DFT in our DFT code, at the one k-point (¼, ¼, ¼) and at the film's own fixed lattice. r²SCAN found the structures, with the middle of a smooth cutoff at 330 eV in the searches and then at 540 eV. HSE06, DD-PBE0 and HISS are single points at those structures, at 510 eV. DD-PBE0 has 1/ε∞ = 0.313 of exact exchange, by the film's calculated ε∞, and HISS is a double range-separated hybrid. An even number of electrons was relaxed without spin, and then tested for a lower magnetic state in r²SCAN, but not in the hybrids. \"HSE06, relaxed\" is no single point, but has each structure converged again in HSE06. At each charge DFT relaxed starting structures about the site. Where a first round of those gave a form of the wanted sort, with an even number of electrons, a learned potential proposed more. The lowest form of that sort was taken, which needn't be the lowest in the cell. Where hops were searched, it then settled, step by step, into any lower minimum that it reaches with its charge kept, either over less than 0.2 eV or, if that minimum is no hop away, by a way no higher than its lowest hop. The film wasn't annealed about it. Only the ion F⁻ was searched, between the film's atoms or in the place of an O that it pushes out. The first starts lay within about 3.5 Å of the chosen O, and were followed wherever they relaxed to. A formation energy has the Fermi level at the same method's conduction edge, counts F from ½F₂ at rest, and has Kumagai and Oba's correction for a charge's images. The edges are from a 2×2×2 mesh through Γ. Electrons that spread over more than a quarter of the atoms are the band's, and give no value. Atoms' charges and spins, lengths and harmonic wavenumbers are r²SCAN's, the last with all but the defect's own atoms held. A free energy adds the ideal gases, those atoms' modes and an O₂'s spin states, less the chosen O's three modes for each O of the film that those atoms include or replace, and no other change in the film's vibrations or edges. To see whether the glass itself had relaxed, each of r²SCAN's forms was undone and relaxed, which can miss a gain. A form one hop away wasn't, and may include one. It's the end of a hop that was recorded, and others may end lower. In, Ga and Zn count as bonded to O, F or N within 2.65, 2.35 and 2.5 Å, and to Cl within 0.35 more. Two anions are bonded within 2.1 Å, or 2.3 with Cl. A metal's count of O leaves out an added O₂. Its bond to O is broken or made if it passes that length by 0.15 Å on both sides. Coordinates are in Å from the middle of the defect's anions, or from the O that has most of a lone hole, as are a form's distances to the chosen site and to other forms. The film's change leaves out any atom that is added or taken out, with its bonds.", "film's_making": "The film is modelled by 8 cubic, periodic and stoichiometric cells of 168 atoms, with no surface and no hydrogen of their own. A learned potential cooled each from a melt, at 10 K/ps from 1,900 to 700 K, at no pressure. r²SCAN relaxed the cells to zero pressure, though a cube keeps a shear stress of about 1 GPa, and aged them: it put a vacancy (neutral, and +2) or a proton at each O, or a hydride beside each metal atom, relaxed, undid that and relaxed again, and kept any form that was over 0.04 eV lower with no O–O or metal–metal bond. A wider search can still find lower ones. A sputtered or ALD film isn't made so, and its structure may differ.", "known_errors": "At 30 sites of ten such defects in three compositions, r²SCAN's search was repeated with up to twice the starts and other random shakes. Of their 55 forms, 51 kept their energy within 0.05 eV. The other four differed by 0.3 to 0.5 eV (20 to 35% of r²SCAN's mean gap), two each way, so a search can miss a lower form. In cells four times as large, relaxed again in r²SCAN at the lower cutoff and with no new search, 55 formation energies moved by 0.13 eV, and 39 levels by 0.12 (root mean squares; both about 9% of that gap). Those of charged added O, of two holes and of two trapped electrons moved by up to 0.5. At the same structures, 16 r²SCAN levels differed in VASP by 0.04 eV, and 47 formation energies by 0.08 (root mean squares; 3 and 6% of that gap).", "lab_check": "No energy or level of this defect in an amorphous film was compared with a measurement, so those and their trends with composition are unchecked. In crystals, the enthalpies of making ZnF₂ and GaF₃ from their metals' oxides and F₂, with O₂ given off, were compared with measured ones, at 298 K and with r²SCAN's harmonic modes. HSE06's were 2.5% off (0.05 eV for each F; a root mean square), within our bar of 0.2 eV, r²SCAN's and DD-PBE0's 3%, and HISS's 6%. HSE06's gap of amorphous InGaZnO₄ is 21% under measured ones, and DD-PBE0's and HISS's are 8 to 9% over.", "cell": {"atoms": "Ga48 Zn24 O96", "side_Å": 12.83, "film's_density_g/cm³": 5.08}, "site": "cell 1, site 127, an O that was chosen at random, apart from its cell's others", "cell's_gap_eV": {"r²SCAN": 2.09, "HSE06": 3.31, "DD-PBE0": 4.66, "HISS": 4.27, "HSE06, relaxed": 3.34}, "calculated_static_permittivity_in_the_correction": 10.4, "charges": [{"charge": "−1", "starting_structures": "45", "it_is": "a fluoride ion", "its_anions": [{"atom": "F", "its_metals_(and_how_many_O_each_has)": "Ga at 1.89 Å (3 O), Zn at 2.16 Å (4 O)", "Bader_charge_e": -0.8}], "from_the_chosen_site_Å": 3.41, "film's_change": {"furthest_move": "O by 1.12 Å", "move_over_0.5_Å": "2 O", "bonds_broken": "1 Ga–O", "bonds_made": "1 Ga–O"}, "atoms_within_3.5_Å_xyz": "F 0.00 0.00 0.00; Ga 0.93 0.84 -1.41; Zn -0.28 1.88 1.03; Ga -0.09 -2.39 -0.11; O -1.01 -1.74 -1.61; O 1.07 2.34 -0.47; O 1.64 -2.08 0.30; O -0.90 -2.10 1.61; O -1.86 1.06 1.83; O -0.34 1.01 -2.70; Ga -2.07 -0.72 2.01; Ga -1.68 -0.27 -2.48; O 2.57 0.09 -1.62; Zn 1.73 -1.42 2.15; O -2.76 0.68 -1.25; O 0.79 -0.09 3.30; Ga 2.99 -1.54 -0.80", "its_own_atoms'_wavenumbers_cm⁻¹": [432, 296, 201], "formation_energy_eV": {"r²SCAN": -3.26, "HSE06": -3.29, "DD-PBE0": -3.91, "HISS": -3.84, "HSE06, relaxed": -3.31}, "of_which_the_images'_correction_in_r²SCAN_eV": 0.12, "to_add_for_a_free_energy_eV": {"against": "1 bar of F₂", "100 °C": 0.33}}], "notes": ["At charge −1, this is the form into which it settled while its hops were searched, 0.03 eV under the first search's lowest in r²SCAN."], "note_on_the_runs": "A run of rough relaxations has up to four, with the time of all and the steps of the longest.", "run_times": ["rough r²SCAN relaxations of a search, in our DFT code, 14 runs (168 to 169 atoms): 134 to 1,108 s each on 4 vCPUs (AMD EPYC, Intel Xeon).", "relaxations with a learned potential, and not DFT (169 atoms): 5 s on one shared H100.", "r²SCAN relaxation and single point, in our DFT code, 2 runs (169 atoms): 216 to 474 s each on 8 vCPUs (AMD EPYC 9755, Intel Xeon).", "single points in HSE06, DD-PBE0, HISS, with the search for lower states, in our DFT code, 2 runs (169 atoms): 38 s each on one H100.", "HSE06 relaxation and single point, in our DFT code, 2 runs (169 atoms): 21 to 30 s each on one H100.", "r²SCAN force constants by finite differences, in our DFT code, 3 runs (168 to 169 atoms): 184 to 360 s each on 8 vCPUs (AMD EPYC, Intel Xeon).", "the molecule F₂ in each method, with its modes, in our DFT code (2 atoms): 292 s on 8 vCPUs (AMD EPYC).", "rough r²SCAN relaxations of a search, in our DFT code (168 atoms): 7 s on one H200.", "r²SCAN relaxation and single point, in our DFT code (168 atoms): 11 s on one H200.", "single points in HSE06, DD-PBE0, HISS, with the search for lower states, in our DFT code (168 atoms): 36 s on one H200.", "HSE06 relaxation and single point, in our DFT code (168 atoms): 18 s on one H200.", "single points in r²SCAN, HSE06, DD-PBE0, HISS, with the search for lower states, in our DFT code (168 atoms): 130 s on one H200.", "single points in HSE06, with the search for lower states, in our DFT code (168 atoms): 34 s on one H200."]}